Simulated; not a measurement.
{"formula": "Ca3SiO", "space_group": "Imma", "property": "shifts of the vibrations at Γ with pressure", "method": {"name": "harmonic modes at Γ, from force constants by perturbation theory in r²SCAN, in cells with 1% less and more volume, with the shape and atoms relaxed", "program": "The DFT code, with our own scripts for the modes and their slopes", "known_error": "In our tests on 14 insulators without moments, half of 62 measured slopes, all under 10 cm⁻¹ per GPa, were met within 0.4, and nine in ten within 1.1."}, "notes": ["A Grüneisen parameter is −d ln ν/d ln V, and a slope is that times the frequency over the bulk modulus, both at zero pressure and 0 K.", "Under 50 cm⁻¹ neither a Grüneisen parameter nor a slope counts as a value, since a small error in the forces can change them much.", "In our tests, two codes' Grüneisen parameters differed by up to 0.15 for lines above 170 cm⁻¹, and mostly by up to 0.4 for those from 90 to 150, and none under 90 was compared. For a line near 90 cm⁻¹ that pressure softens fast, they were −5.9 and −4.4.", "Polar modes are taken at their transverse frequencies.", "Wavevectors q are in the reciprocal axes of the conventional cell. After ≡ comes the shortest equivalent one.", "The remaining notes are on the crystal's structure and ground state.", "A measured crystal that otherwise matches it is reported with a distortion to a lower symmetry, which the calculated one lacks."], "caution": "Some of these results are doubtful; see the notes after them.", "structure": {"cell": {"a": 6.636, "b": 9.387, "c": 6.659}, "sites": [["Ca", "4e", 0, 0.25, 0.0361], ["Ca", "8g", 0.25, 0.5184, 0.25], ["Si", "4e", 0, 0.25, 0.501], ["O", "4a", 0, 0, 0]], "relaxed_in": "r²SCAN", "starting_structure": "a calculated one from the Materials Project"}, "values": {"highest_mode_slope_cm-1_per_GPa": 9.9, "highest_mode_gruneisen_parameter": 1.63, "least_gruneisen_parameter_of_modes_from_50_cm-1": -1.6, "modes": [{"frequency_cm-1": 12, "symmetry": "B1g", "allowed_in": "Raman", "gruneisen_parameter": null, "slope_cm-1_per_GPa": null, "kinetic_energy_and_motion": "Ca 100%"}, {"frequency_cm-1": 20, "symmetry": "B2g", "allowed_in": "Raman", "gruneisen_parameter": null, "slope_cm-1_per_GPa": null, "kinetic_energy_and_motion": "Ca 100%"}, {"frequency_cm-1": 56, "symmetry": "Ag", "allowed_in": "Raman", "gruneisen_parameter": -1.6, "slope_cm-1_per_GPa": -1.4, "kinetic_energy_and_motion": "Ca 100%"}, {"frequency_cm-1": 134, "symmetry": "B3u", "allowed_in": "infrared", "gruneisen_parameter": 0.8, "slope_cm-1_per_GPa": 1.7, "kinetic_energy_and_motion": "Ca 98%"}, {"frequency_cm-1": 140, "symmetry": "Au", "allowed_in": "neither Raman nor infrared", "gruneisen_parameter": 0.5, "slope_cm-1_per_GPa": 1.2, "kinetic_energy_and_motion": "Ca 100%"}, {"frequency_cm-1": 147, "symmetry": "B1u", "allowed_in": "infrared", "gruneisen_parameter": 0.4, "slope_cm-1_per_GPa": 1.0, "kinetic_energy_and_motion": "Ca 97%"}, {"frequency_cm-1": 168, "symmetry": "B3u", "allowed_in": "infrared", "gruneisen_parameter": 2.2, "slope_cm-1_per_GPa": 5.8, "kinetic_energy_and_motion": "Si 77%, Ca 23%"}, {"frequency_cm-1": 172, "symmetry": "B2u", "allowed_in": "infrared", "gruneisen_parameter": 2.09, "slope_cm-1_per_GPa": 5.5, "kinetic_energy_and_motion": "Si 79%, Ca 21%"}, {"frequency_cm-1": 187, "symmetry": "B1u", "allowed_in": "infrared", "gruneisen_parameter": 1.39, "slope_cm-1_per_GPa": 4.0, "kinetic_energy_and_motion": "Si 77%, Ca 23%"}, {"frequency_cm-1": 196, "symmetry": "B2g", "allowed_in": "Raman", "gruneisen_parameter": 1.96, "slope_cm-1_per_GPa": 5.9, "kinetic_energy_and_motion": "Si 88%"}, {"frequency_cm-1": 198, "symmetry": "B3g", "allowed_in": "Raman", "gruneisen_parameter": 1.8, "slope_cm-1_per_GPa": 5.5, "kinetic_energy_and_motion": "Si 93%"}, {"frequency_cm-1": 201, "symmetry": "B3g", "allowed_in": "Raman", "gruneisen_parameter": 2.59, "slope_cm-1_per_GPa": 8.0, "kinetic_energy_and_motion": "Ca 100%; stretches Ca–O"}, {"frequency_cm-1": 202, "symmetry": "B1g", "allowed_in": "Raman", "gruneisen_parameter": 2.57, "slope_cm-1_per_GPa": 8.0, "kinetic_energy_and_motion": "Ca 100%; stretches Ca–O"}, {"frequency_cm-1": 211, "symmetry": "Ag", "allowed_in": "Raman", "gruneisen_parameter": 1.19, "slope_cm-1_per_GPa": 3.9, "kinetic_energy_and_motion": "Si 99%"}, {"frequency_cm-1": 221, "symmetry": "B3g", "allowed_in": "Raman", "gruneisen_parameter": 0.61, "slope_cm-1_per_GPa": 2.1, "kinetic_energy_and_motion": "Ca 93%"}, {"frequency_cm-1": 222, "symmetry": "B2g", "allowed_in": "Raman", "gruneisen_parameter": 0.53, "slope_cm-1_per_GPa": 1.8, "kinetic_energy_and_motion": "Ca 88%"}, {"frequency_cm-1": 225, "symmetry": "Ag", "allowed_in": "Raman", "gruneisen_parameter": 0.7, "slope_cm-1_per_GPa": 2.4, "kinetic_energy_and_motion": "Ca 99%"}, {"frequency_cm-1": 266, "symmetry": "B3u", "allowed_in": "infrared", "gruneisen_parameter": 0.71, "slope_cm-1_per_GPa": 2.9, "kinetic_energy_and_motion": "Ca 90%"}, {"frequency_cm-1": 268, "symmetry": "B2u", "allowed_in": "infrared", "gruneisen_parameter": 0.67, "slope_cm-1_per_GPa": 2.8, "kinetic_energy_and_motion": "Ca 90%"}, {"frequency_cm-1": 270, "symmetry": "B1u", "allowed_in": "infrared", "gruneisen_parameter": 0.59, "slope_cm-1_per_GPa": 2.5, "kinetic_energy_and_motion": "Ca 90%"}, {"frequency_cm-1": 343, "symmetry": "B2u", "allowed_in": "infrared", "gruneisen_parameter": 2.39, "slope_cm-1_per_GPa": 12.6, "kinetic_energy_and_motion": "O 83%, Ca 15%; stretches Ca–O"}, {"frequency_cm-1": 345, "symmetry": "B1u", "allowed_in": "infrared", "gruneisen_parameter": 2.32, "slope_cm-1_per_GPa": 12.3, "kinetic_energy_and_motion": "O 82%, Ca 16%; stretches Ca–O"}, {"frequency_cm-1": 345, "symmetry": "B3u", "allowed_in": "infrared", "gruneisen_parameter": 2.26, "slope_cm-1_per_GPa": 12.0, "kinetic_energy_and_motion": "O 83%, Ca 16%; stretches Ca–O"}, {"frequency_cm-1": 369, "symmetry": "B3g", "allowed_in": "Raman", "gruneisen_parameter": 1.32, "slope_cm-1_per_GPa": 7.5, "kinetic_energy_and_motion": "Ca 100%; stretches Ca–O"}, {"frequency_cm-1": 391, "symmetry": "B1u", "allowed_in": "infrared", "gruneisen_parameter": 1.71, "slope_cm-1_per_GPa": 10.3, "kinetic_energy_and_motion": "O 100%; stretches Ca–O"}, {"frequency_cm-1": 392, "symmetry": "Au", "allowed_in": "neither Raman nor infrared", "gruneisen_parameter": 1.62, "slope_cm-1_per_GPa": 9.8, "kinetic_energy_and_motion": "O 100%; stretches Ca–O"}, {"frequency_cm-1": 394, "symmetry": "B2u", "allowed_in": "infrared", "gruneisen_parameter": 1.63, "slope_cm-1_per_GPa": 9.9, "kinetic_energy_and_motion": "O 100%; stretches Ca–O"}], "bulk_modulus_GPa": 65, "percent_change_of_axes_for_1_percent_of_volume": {"a": 0.33, "b": 0.33, "c": 0.34}}, "ground_state": {"method": "r²SCAN", "program": "dft", "energy_above_hull_meV_per_atom": 0, "magnetic_order": "none"}, "notes_on_the_results": {"notes": ["The lowest frequency is too near zero to tell whether the crystal would distort, since for such a vibration a real one under 20 cm⁻¹ can't be told from an imaginary one.", "Its harmonic spectrum, by frozen waves, has a mode of 15i cm⁻¹ at the zone-boundary point q = (0, 0, 1) ≡ (0, 1, 0), so the crystal may distort at 0 K, and all of this is for the undistorted structure.", "The remaining notes are on the crystal's structure and ground state.", "In r²SCAN, a gap as narrow as this crystal's is often half the real one, or less."]}, "run_times": {"this_property": ["r²SCAN relaxation in a fixed cell, 6 runs (10 atoms, 192 k-points): from 5 s (1 step) to 28 s (4 steps) on 16 vCPUs, summing to 68 s.", "r²SCAN DFPT Γ-point phonons with their ground state, 4 runs (10 atoms): from 33 s (192 k-points) to 1.8 min (9×9×9 k-mesh) on 16 vCPUs (AMD EPYC), summing to 4.4 min.", "Together these used 88 vCPU-minutes."]}}